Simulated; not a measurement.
{"formula": "HoYCu2O4", "space_group": "P-3m1", "property": "refractive index and optical absorption", "method": {"name": "r²SCAN by independent particles, moved to HSE06's gap, without excitons, local fields, phonons or spin–orbit coupling", "program": "our DFT code", "known_error": "We have no test with 4f electrons held in the core, and in our tests on 54 other crystals with direct gaps over 1.2 eV, it missed the refractive index measured below the gap by 3% on average."}, "notes": ["The 4f electrons of Ho are held in the core, so every transition from or to them is missing, and the real crystal can absorb light below these onsets.", "The onsets share the error of HSE06's gap. In our tests on 80 compounds of Cu or Ag, HSE06 missed the measured gap by 0.35 eV on average, and was usually too narrow.", "The remaining notes are on the crystal's structure and ground state.", "Ho is calculated as trivalent, with its 4f electrons held in the core, so their moment and levels are left out. Its PAW file is pslibrary's, regenerated with an added f projector that was set by agreement with VASP.", "r²SCAN binds monovalent Cu in oxides too weakly against divalent Cu and the metal, by about 0.1 eV for each Cu atom in our test against measurement. So it makes Cu₂O unstable against CuO and Cu, though the real one is stable.", "r²SCAN puts Cu's and Ag's filled d levels too high, so such a compound's gap is typically 0.8 to 1.5 eV too narrow, and can close."], "values": {"refractive_index_at_long_wavelengths": 2.06, "electronic_permittivity": 4.24, "refractive_index_at_589_nm": 2.14, "refractive_index_at_589_nm_by_polarisation": {"across c": 2.2, "along c": 2.02}, "birefringence_at_long_wavelengths": 0.146, "birefringence_at_589_nm": 0.187, "abbe_number": 17, "onset_of_direct_absorption_at_1_per_μm_eV": 4.06, "onset_above_band_gap_eV": 0.11, "onset_of_direct_absorption_at_10_per_μm_eV": 4.11, "direct_absorption_at_589_nm_per_μm": 0, "efficiency_of_an_ideal_solar_cell_0.5_μm_thick_by_direct_absorption_percent": 0.0}, "structure": {"cell": {"a": 3.516, "c": 11.33}, "sites": [["Ho", "1a", 0, 0, 0], ["Y", "1b", 0, 0, 0.5], ["Cu", "2d", "1/3", "2/3", 0.2492], ["O", "2d", "1/3", "2/3", 0.0896], ["O", "2d", "1/3", "2/3", 0.4089]], "relaxed_in": "r²SCAN", "starting_structure": "a calculated one from the Open Quantum Materials Database"}, "ground_state": {"method": "r²SCAN", "program": "our DFT code", "energy_above_hull_meV_per_atom": 23, "magnetic_order_without_4f_moments": "none"}, "notes_on_the_results": {"notes": ["Every transition is moved up by 1.04 eV, which makes the least direct gap 4.06 eV, as in HSE06. The band gap in HSE06 is 3.95 eV, and without phonons nothing is absorbed between the two.", "The transition across r²SCAN's least direct gap, at M, is allowed: its Kane energy 2|p|²/m is 2.52 eV, as a mean over polarisations (3.8 across c and 0.00 along c).", "Some polarisation reaches 1 per μm at 4.06 eV, and at 4.18 eV all of them do, a spread of 0.12 eV. By axis, it is first reached at 4.06 eV across c and 4.18 eV along c.", "Up to 11 eV, the mean ε₂, smoothed by 0.1 eV, has peaks of 7.7 at 5.0 eV, 2.7 at 6.1 eV, 4.0 at 7.5 eV and 4.4 at 8.9 eV."]}, "run_times": {"this_property": ["Our DFT code, HSE06 single point with band energies (8 atoms, 98 k-points, bands at 4 k-points): 61 s on 16 vCPUs (Intel Xeon).", "Our DFT code, r²SCAN single point with independent-particle optics (8 atoms, 192 k-points, 78 bands, k·p interpolation between the k-points): 28 s on 4 vCPUs (Intel Xeon).", "Our DFT code, r²SCAN single point with independent-particle optics (8 atoms, 192 k-points, 1 k-point for the optics, 24 empty bands): 10 s on 4 vCPUs (Intel Xeon).", "Together these used 19 vCPU-minutes."]}}